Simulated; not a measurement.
{"formula": "TmMoO4F", "space_group": "C2/m", "property": "point defect", "of": {"defect": "Nb on Mo's site"}, "method": {"name": "HSE06 supercell at one k-point, with the atoms held where r²SCAN left them after a search in PBEsol, and corrected for its size", "program": "VASP 6.6.1, with our DFT code for the band gap and the permittivities, and pydefect 0.10.1 for the correction"}, "notes": ["Charges from +1 to −1 were calculated, in a supercell of 56 atoms whose images lie 9.7 Å apart. There, at one mean-value k-point, away from Γ, VASP relaxed nine defect structures with PBEsol, and then, with r²SCAN, the best at each charge that the defect held. A relaxation stops, often at its first step in the second functional, once it is predicted to gain under 4 meV more in the first or 8 meV in the second, and that gain is counted. One that runs out of steps may have up to 50 meV left. The size correction (after Kumagai and Oba) uses a static permittivity of 7.5 to 9.8 by axis.", "Where Nb has a partly filled d or f shell, its levels are less sure, since its structures and spins come from semilocal functionals, and a hybrid too can misplace such a shell.", "Only the nearest neighbours are listed, so longer bonds may be left out.", "In such a compound of Mo, HSE06's gap may be too wide as well as too narrow, and the levels' depths err with it.", "The remaining notes are on the crystal's structure and ground state.", "Tm is calculated as trivalent, with its 4f electrons held in the core, so their moment and levels are left out. Its PAW file is pslibrary's, regenerated with an added f projector that was set by agreement with VASP.", "Tm's empty 4f level may really lie below the conduction band, and narrow the gap.", "The gap in r²SCAN is usually too narrow, unless a real 4f level lies inside it."], "caution": "Some of these results are doubtful; see the notes after them.", "values": {"host_band_gap_eV": 5.22, "stable_charges": [0, -1], "further_charges_may_be_stable": true, "transition_levels": [{"charges": "0/-1", "above_valence_band_eV": 1.45, "below_conduction_band_eV": 3.77}]}, "structure": {"cell": {"a": 9.344, "b": 7.185, "c": 6.868, "beta": 108.5}, "sites": [["Tm", "4i", 0.2017, 0, 0.1052], ["Mo", "4i", 0.3475, 0, 0.7195], ["O", "4i", 0.2605, 0, 0.4548], ["O", "4i", 0.4563, 0, 0.2215], ["O", "8j", 0.2094, 0.3082, 0.158], ["F", "4i", 0.0128, 0, 0.8287]], "relaxed_in": "r²SCAN", "starting_structure": "a calculated one from the Open Quantum Materials Database"}, "ground_state": {"method": "r²SCAN", "program": "our DFT code", "energy_above_hull_meV_per_atom": 28, "magnetic_order_without_4f_moments": "none"}, "notes_on_the_results": {"notes": ["VASP then ran HSE06 on three of the defect's structures and on the perfect cell, with the atoms held. Those are the states that were stable in r²SCAN or might become so, with any other spin that lay lowest in PBEsol but that neither of the two could hold, and the hybrid hasn't tested any other charge. The valence-band top is the perfect cell's highest level, moved by r²SCAN's step from its k-point to the true top, and the gap of 5.2 eV is HSE06's by our DFT code. The 4f electrons of Tm are held in the core, so any band edge, level or trapping that they would bring is left out.", "The study in r²SCAN has these doubts. At a charge of +1, but for the move of the valence-band top to HSE06's, holes are bound hardly more deeply than in the perfect crystal, if at all, and may lie on the host. So that charge isn't counted. Whether a charge more positive than 0 is stable isn't known, since that turns on an energy that this method can't give. The hybrid ran only on its structures, so a level beside a charge of +1 isn't settled here either.", "As the Fermi level rises through the gap, the defect's charge goes from 0 to −1. (0/−1) lies 1.45 eV above the valence-band top and 3.77 eV below the conduction-band bottom. No positive state was found to be stable in the gap.", "Counting from the valence-band top, the study from r²SCAN's energies, in the same gap, has (+1/0) at 0.28 eV; (0/−1) at 1.60 eV. Not all of that study's levels are settled.", "At a charge of −1, it has 4 O at 1.83 to 1.89 Å, where Mo had 4 O at 1.74 to 1.78 Å. At a charge of 0, with one unpaired electron and 51% of the atoms' spin on one O, it has 4 O at 1.84 to 1.91 Å, where Mo had 4 O at 1.74 to 1.78 Å.", "At a charge of 0, HSE06 leaves a force of 1.4 eV/Å, net of any in the perfect cell, on an atom, so that state might gain up to some tenths of an eV by relaxing.", "The remaining notes are on the crystal's structure and ground state.", "The crystal lies 28 meV per atom above another structure of this formula, one from the Materials Project in space group P2_1/c."], "on_the_method": {"known_error": "Only two deep acceptors' levels were checked, which were 0.06 and 0.13 eV deeper than measured."}}, "run_times": {"this_property": ["Our DFT code, r²SCAN single point (14 atoms, 48 k-points): 11 s on 4 vCPUs (Intel Xeon).", "Our DFT code, HSE06 single point with band energies (14 atoms, 30 k-points, bands at 3 k-points): 58 s on 16 vCPUs (Intel Xeon).", "Our DFT code, r²SCAN single point with band energies (14 atoms, 105 k-points, bands at 4 k-points): 32 s on 4 vCPUs (Intel Xeon).", "Our DFT code, r²SCAN DFPT Γ-point phonons, permittivity and Born charges with their ground state (14 atoms, 48 k-points): 4.7 min on 16 vCPUs (AMD EPYC).", "pydefect, finite-size charge corrections, 10 runs: 2 to 3 s each on 4 vCPUs, summing to 21 s.", "Its runs, timed or not, include those on the perfect crystal, and the semilocal search for the defect's structures."]}}